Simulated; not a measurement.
{"formula": "YAm2O6", "space_group": "Immm", "property": "relaxed structure and formation energy", "method": {"name": "r²SCAN", "program": "dft", "known_error": "On compounds of Pa to Cm in our tests, with or without rVV10, it missed over 50 measured formation enthalpies by 0.07 to 0.08 eV per atom and 147 volumes by 2.2% on average."}, "notes": ["DFT took every step of the relaxation. No distortion of lower symmetry was looked for, except any that an order of spins or orbitals brings, so the crystal may be unstable against one.", "The values with spin–orbit coupling rest on a further run, with no atom moved and the spins started along c. All the others leave it out. With Pa to Cm we haven't tested the coupling's effect on the formation energy against measurement, and it can differ much between functionals and between programs.", "The hull is built from a list of measured and predicted phases of these elements, in the same method. Most of those were relaxed by a learned potential and then loosely by DFT, which in a few left the potential's cell as it was.", "In our tests the cohesive energies of 22 transition metals missed by 0.4 eV per atom on average, and a compound carries its elements' errors in proportion.", "In our tests the cohesive energies of Th to Cm missed by up to 1 eV per atom.", "The density takes Am's mass number as 243.", "The states at the Fermi level are averaged over about 0.1 eV.", "A label such as O1 counts that element's sites, in the structure's order.", "Our list of phases has no other structure of this formula, so none was compared.", "Nearly all the compounds of Am from which the hull is built are copies of like elements' compounds, so a missing competing phase is likelier than usual.", "A partly filled 5f shell has several states in r²SCAN, and a calculation can end in one that is up to 0.1 eV per atom above the lowest, with another gap and another ranking of the magnetic orders. In our tests against measurement, r²SCAN bound trivalent americium too weakly, by about 0.8 eV for each Am atom, and tetravalent by 0.4. So it can make americium divalent where it really isn't.", "The moments on americium are the spins alone, without the orbital moment, which opposes the spin and is usually as large or larger. The real moments on americium, and their order, may be quite different, or they may vanish.", "Americium has no stable isotope, so this crystal is radioactive.", "r²SCAN can give a metal moments that are too large, or that the real one lacks, and can choose the wrong order."], "caution": "Some of these results are doubtful; see the notes after them.", "structure": {"cell": {"a": 3.804, "b": 5.35, "c": 11.235}, "sites": [["Y", "2a", 0, 0, 0], ["Am", "4i", 0, 0, 0.3344], ["O", "4h", 0, 0.2425, 0.5], ["O", "8l", 0, 0.2536, 0.1706]], "relaxed_in": "r²SCAN", "before_relaxation": {"source": "a guess, made by putting other elements into another crystal's structure, with its cell estimated from like compounds, by learned potentials and a fit to DFT's volumes", "space_group": "Immm", "cell": {"a": 3.781, "b": 5.338, "c": 11.228}, "sites": [["Y", "2a", 0, 0, 0], ["Am", "4i", 0, 0, 0.3349], ["O", "4h", 0, 0.2414, 0.5], ["O", "8l", 0, 0.2549, 0.1703]]}}, "values": {"formation_energy_eV_per_atom": -3.158, "energy_above_hull_meV_per_atom": 0, "cohesive_energy_eV_per_atom": 6.02, "band_gap_eV": 0.0, "states_at_fermi_level_per_eV_per_atom": 0.44, "unenhanced_sommerfeld_coefficient_mJ_per_K2_per_mol_of_atoms": 1.05, "density_g_per_cm3": 9.75, "volume_Å3_per_atom": 12.7, "magnetic_order": "ferromagnetic", "kind_of_order_is_decided_in_this_method": true, "net_moment_μB_per_formula_unit": 9.0, "formation_energy_with_spin_orbit_eV_per_atom": -3.259, "band_gap_with_spin_orbit_eV": 0.0, "states_at_fermi_level_with_spin_orbit_per_eV_per_atom": 0.49, "dimensions_of_bonding": 3, "is_polar": false, "nearest_neighbours_Å": {"Am–O": 2.27, "Y–O": 2.35}, "neighbours": {"Y": "8 O at 2.35 Å [YO₈ cube]", "Am": "8 O (2 at 2.27, 2 at 2.29 and 4 at 2.31 Å) [AmO₈ cube]", "O1": "2 Am at 2.27 Å and 2 Y at 2.35 Å", "O2": "3 Am (1 at 2.29 and 2 at 2.31 Å) and 1 Y at 2.35 Å"}, "shortest_distances_of_other_pairs_Å": {"Am–Am": 3.72, "Y–Am": 3.76, "Y–Y": 3.8}, "lowest_mixture_of_other_formulas": [{"formula": "YAmO4", "space_group": "R-3m", "share_of_atoms": 0.583, "formation_energy_eV_per_atom": -3.187, "structure_is_by_analogy": true}, {"formula": "YAm9O20", "space_group": "P-1", "share_of_atoms": 0.417, "formation_energy_eV_per_atom": -3.115, "structure_is_by_analogy": true}], "energy_above_that_mixture_meV_per_atom": -1}, "notes_on_the_results": {"notes": ["Through its 8 O, Y shares edges with 2 Y and 10 Am. Through its 8 O, Am shares edges with 5 Y and 7 Am.", "The formation energy is relative to hcp Y (ferromagnetic in r²SCAN, unlike the real metal; the moments lower that metal by about 40 meV per Y atom), distorted double hcp Am (antiferromagnetic in r²SCAN, unlike the real metal) and O₂ molecules.", "The relaxed crystal is itself among the listed phases, one built by analogy with a form of YU₂O₆.", "r²SCAN puts the filled 5f levels of americium too high and the empty ones too low, which can close a gap, and then makes its magnetic order unreliable. Such salts are usually insulators, so the real crystal may well have a gap."]}, "run_times": {"relaxation_and_ground_state": ["r²SCAN single point, 5 runs (9 atoms, spin-polarised): from 36 s (72 k-points) to 92 s (480 k-points, light settings) on 4 vCPUs (Intel Xeon), summing to 5.1 min.", "r²SCAN single point, 11 runs (spin-polarised): from 16 s (18 atoms, 120 k-points, light settings) to 2.9 min (36 atoms, 120 k-points, light settings) on 16 vCPUs (Intel Xeon), summing to 11 min.", "r²SCAN relaxation, 3 runs (spin-polarised): from 93 s (9 atoms, 320 k-points, 7 steps) to 2.8 min (18 atoms, 420 k-points, 5 steps) on 16 vCPUs (Intel Xeon), summing to 7.1 min.", "r²SCAN single point with band energies, 2 runs (9 atoms, 960 k-points, spin-polarised): 56 s (bands at 27 k-points) and 68 s (bands at 307 k-points) on 16 vCPUs (Intel Xeon).", "r²SCAN single point with density of states (9 atoms, 243 k-points, 1,944-point k-mesh for the density of states, spin-polarised): 33 s on 16 vCPUs (Intel Xeon).", "r²SCAN+SOC single point with density of states (9 atoms, 243 k-points, 1,944-point k-mesh for the density of states): 3.3 min on 16 vCPUs (Intel Xeon).", "Together these used 6.6 vCPU-hours."]}}